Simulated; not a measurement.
{"subject": "Diffusion of one Mo adatom on Al(111) with Cr in a quarter of its top layer", "series": ["Adatoms on Al(111) with Cr in a quarter of its top layer, in which the adatom changes", "Mo adatoms on Al(111), with a solute in a quarter of its top layer, in which the solute changes"], "substrate": "The cell has Al₆₀Cr₄ and one adatom, in 11.35 × 11.35 Å at 60°, and is 22.5 Å high. It was cut from the fcc crystal (a = 4.014 Å in PBEsol), with close-packed rows along x, and its lowest 32 atoms are held. The added element's arrangement is a chosen model, p(2×2), and wasn't compared with others, such as mixed, clustered or misfitted ones. In PBEsol the slab's moments of over 0.3 μB are all parallel. The clean slab was relaxed in each semilocal method, also from one random shake, which found nothing lower by over 0.02 eV. No other reconstruction was tried, whatever the real face does.", "method": {"PBEsol": "Plane-wave PAW in the DFT code, with a cutoff of 420 eV (the middle of a smooth one), 3 × 3 k-points centred on Γ, Gaussian smearing of 0.15 eV extrapolated to zero, and a dipole correction. Spin is collinear, with a free moment. Each site and saddle is converged to 0.03 eV/Å on DFT's own forces, and each saddle's DFT curvature along its path is negative or nearly zero, unless a doubt says otherwise. Forces had an SCF tolerance of 1e-6 eV an atom, which is looser than the default. Each energy had the default, and the program's search for lower electronic states. In a magnetic slab that search keeps the order of the slab's moments.", "r²SCAN+rVV10": "Converged in the same way at its own lattice constant (-0.6%), with a cutoff of 510 eV. PBEsol's points didn't give its barriers, so it had a search of its own, from those paths.", "RPBE": "Converged in the same way at its own lattice constant (+1.3%), with a cutoff of 420 eV. Its points began at PBEsol's, and it had no search of its own for other sites or paths.", "search": "The learned potential PET-OMat-S v1.0.0, corrected to this case's 43 PBEsol points, proposed the structures. From 9 unlike places it found 3 sites and traced 3 paths between sites, and 2 exchanges with one surface atom, of which DFT followed the lowest if it came within about 0.6 eV of the hops. Every energy here is DFT's, but which sites a saddle joins, and the stability of each point in other directions, rest on that corrected potential.", "left_out": "The energies have no zero-point or thermal part, and no spin–orbit coupling. The cell is neutral, and the surface has no defects but those named."}, "known_errors": ["No measurement on a strained, capped, alloyed or partly covered metal was compared. Against 87 measured barriers on flat faces, mostly of metals, r²SCAN+rVV10's median error is 26% (0.08 eV), more often too high than too low, which misses our mark of 20%. Between cases that share an adatom or a substrate and differ by over 0.1 eV, it has the right order in 169 of 186 pairs, with a mean error of 47% of the mean difference. The measurements have errors too, and those of different laboratories sometimes differ severalfold. On the 67 that all three have, the median errors are 25% in r²SCAN+rVV10, 26% in PBEsol and 19% in RPBE.", "Against 26 measured adsorption energies of metal atoms, nearly all on metals, r²SCAN+rVV10's median error is 26% (0.53 eV; always guessing the measured median gives 15%), and it binds too strongly in 21. That misses our mark of 10%.", "A harder search from other starts, begun on another potential, was made for 24 random cases of this sort. It changed none of 31 barriers by over 0.03 eV, and 2 more had a value in only one of the searches. Rearranged structures are only met by chance, and it met one over 0.1 eV below the usual search's lowest in 1 of those cases. In one its lowest site was 1.6 eV (20%) higher.", "In 15 random cases on flat metals, two more layers with a finer k-mesh and more vacuum changed barriers by a mean of 0.01 eV (2% of their mean size) and at most 0.03 eV, and adsorption energies by a mean of 0.04 eV (1% or less of their mean size) and at most 0.14 eV. In 1 case the larger cell gave no barrier. In one more the two cells' lowest sites were unlike structures, 2.8 eV apart.", "In 11 random cases on flat metals, a wider cell changed barriers by a mean of 0.01 eV (3% of their mean size) and at most 0.07 eV, and adsorption energies by a mean of 0.04 eV (1% of their mean size) and at most 0.11 eV. In one more the two cells' lowest sites were unlike structures, 1.1 eV apart."], "meanings": "An adsorption energy is from the clean slab and the free atom, and is negative where the atom binds. A barrier for hopping is the highest saddle on the lowest route that was found from the adatom's lowest site to a copy of it, less that site's energy. A structure counts as rearranged, and not as a site, if an atom of the slab has left its place, or if the adatom lies over 2 Å below where it would touch the slab from above (by covalent radii). In an exchange the adatom takes a surface atom's place, and that atom becomes the adatom. Its barrier also counts from the lowest site.", "doubts": ["Some of these results are doubtful; see the notes after them."], "energies_eV": {"barrier for hopping, in the easiest direction": {"PBEsol": 2.748, "RPBE": 1.923}, "barrier for exchange with a surface atom": {"PBEsol": 0.545, "RPBE": 0.631}, "adsorption energy": {"PBEsol": -5.596, "r²SCAN+rVV10": -3.427, "RPBE": -4.01}, "adsorption energy in the rearranged structure": {"PBEsol": -6.003}}, "not_found": ["r²SCAN+rVV10 has no barrier for hopping in the easiest direction, as it didn't converge on a saddle at the top of the path."], "agreement_between_methods": ["The barrier for hopping spans 0.825 eV among these 2 methods, or 35% of their mean size.", "The adsorption energy spans 2.169 eV among these 3 methods, or 50% of their mean size.", "Of the easiest hop and exchange, exchange is lower in PBEsol and RPBE.", "They agree on the sign of each energy that more than one of them gives."], "rates_per_second": {"about": "At 25, 100, 250 and 400 °C, for crossing one copy of that saddle from the site that its barrier counts from, by transition-state theory with no tunnelling or recrossing. The prefactors haven't been checked against measurements, and an error of 0.1 eV in a barrier changes a rate 49-fold at 25 °C and 5.6-fold at 400 °C.", "hopping, in the easiest direction": {"prefactor": "6.2e12, 7.8e12, 1.1e13, 1.4e13 (assumed to be kT/h, so these rates may be tenfold off or more)", "PBEsol": "2.2e-34, 6.0e-25, 3.7e-14, 3.7e-8", "RPBE": "1.9e-20, 8.3e-14, 3.3e-6, 5.6e-2", "fastest_over_slowest": "8.8e13, 1.4e11, 8.9e7, 1.5e6"}, "exchange with a surface atom": {"prefactor": "6.2e12, 7.8e12, 1.1e13, 1.4e13 (assumed to be kT/h, so these rates may be tenfold off or more)", "PBEsol": "3.8e3, 3.4e5, 6.1e7, 1.2e9", "RPBE": "1.3e2, 2.3e4, 9.1e6, 2.6e8", "fastest_over_slowest": "28, 15, 6.7, 4.4"}}, "routes_in_PBEsol": {"barrier for hopping, in the easiest direction": "Routes of this height span the whole plane. On the corrected potential one of them has 2 moves, of 3.1 and 3.1 Å, and advances by (2.8, -4.9) Å.", "barrier for exchange with a surface atom": "On the corrected potential the Al atom that is pushed out ends 4.4 Å from where the adatom was."}, "sites_and_saddles_in_PBEsol": {"lowest site": {"nearest_neighbours_A": "1 Cr at 2.09", "height_over_the_clean_slab's_outermost_atom_A": 0.84, "most_displaced_atom_of_the_slab": "Cr, by 0.93 Å, with its neighbours 1 Mo at 2.09 Å", "adatom's_Bader_charge_e": -1.17, "adatom's_Hirshfeld_moment_muB_along_the_top_layer's": 0.25, "change_in_the_work_function_eV": -0.12, "atoms_around_the_adatom_A": "Mo 0.00 0.00 0.00; Cr 1.33 0.77 -1.40; Al -0.96 -2.34 -0.67; Al -2.51 0.34 -0.67; Al -0.67 -0.38 -2.68; Al -0.72 2.57 -0.82; Al 1.87 -1.91 -0.82; Al 3.70 0.39 -0.68; Al 2.18 3.01 -0.68; Al 2.06 -0.61 -3.28; Al 0.50 2.09 -3.28"}, "saddle of the hop": {"energy_over_the_lowest_site_eV": 2.748, "place": "0.2 Å from an hcp hollow (above an atom of the second layer)", "nearest_neighbours_A": "2 Al at 2.43, 1 Al at 2.48", "height_over_the_clean_slab's_outermost_atom_A": 1.67, "most_displaced_atom_of_the_slab": "Al, by 0.17 Å", "adatom's_Bader_charge_e": -1.49, "adatom's_Hirshfeld_moment_muB_along_the_top_layer's": -0.92, "change_in_the_work_function_eV": -0.37, "adatom's_rough_share_of_the_motion_along_the_path": 0.43, "atoms_around_the_adatom_A": "Mo 0.00 0.00 0.00; Al -1.56 0.64 -1.74; Al 1.56 0.64 -1.74; Al 0.00 -1.89 -1.60; Cr 0.00 3.01 -1.78; Cr -2.89 -1.87 -1.85; Cr 2.89 -1.87 -1.85; Al 0.00 -0.20 -4.01"}, "saddle of the exchange": {"energy_over_the_lowest_site_eV": 0.545, "nearest_neighbours_A": "1 Cr at 2.07", "height_over_the_clean_slab's_outermost_atom_A": 0.26, "most_displaced_atom_of_the_slab": "Cr, by 1.41 Å, with its neighbours 1 Mo at 2.07 Å", "adatom's_Bader_charge_e": -0.97, "adatom's_Hirshfeld_moment_muB_along_the_top_layer's": 0.09, "change_in_the_work_function_eV": -0.04, "adatom's_rough_share_of_the_motion_along_the_path": 0.44, "atoms_around_the_adatom_A": "Mo 0.00 0.00 0.00; Cr 1.12 1.49 -0.90; Al -1.31 -2.20 -0.15; Al -1.21 -0.28 -2.40; Al 1.69 -2.11 -0.09; Al -2.69 0.50 -0.14; Al 1.60 -0.39 -2.48; Al -1.01 2.88 -0.30; Al 3.25 0.53 -0.11; Al 0.01 2.29 -2.80; Al 0.18 -2.75 -2.56; Al 1.92 3.44 0.25"}, "end of the exchange": {"nearest_neighbours_A": "1 Al at 2.58, 1 Al at 2.59, 1 Al at 2.61, 1 Al at 2.68, 1 Al at 2.73, 1 Al at 2.75, 1 Cr at 2.77, 1 Al at 2.78, 1 Al at 2.80", "height_over_the_clean_slab's_outermost_atom_A": -0.23, "most_displaced_atom_of_the_slab": "Al, by 2.46 Å, with its neighbours 1 Cr at 2.40, 1 Mo at 2.58, 1 Al at 2.67 Å", "place": "in the place of the atom that it pushed out", "adatom's_Bader_charge_e": -1.73, "adatom's_Hirshfeld_moment_muB_along_the_top_layer's": -0.14, "change_in_the_work_function_eV": -0.02, "atoms_around_the_adatom_A": "Mo 0.00 0.00 0.00; Al -1.34 -1.72 1.37; Al -1.43 -1.10 -1.85; Al 0.02 1.55 -2.09; Al 1.43 -0.85 -2.10; Al -1.24 2.42 0.25; Al 2.73 -0.14 0.28; Cr 1.51 2.32 -0.02; Al 1.19 -2.50 0.20; Al -2.78 0.25 0.27; Cr -1.35 -3.40 -0.34; Al -2.77 1.59 -2.09; Al 2.93 1.61 -2.07; Al 0.19 -3.35 -2.22"}, "other site 1": {"energy_over_the_lowest_site_eV": 2.722, "place": "an hcp hollow (above an atom of the second layer)", "nearest_neighbours_A": "3 Al at 2.50", "height_over_the_clean_slab's_outermost_atom_A": 1.79, "most_displaced_atom_of_the_slab": "Al, by 0.12 Å", "adatom's_Bader_charge_e": -1.19, "adatom's_Hirshfeld_moment_muB_along_the_top_layer's": 2.72, "change_in_the_work_function_eV": -0.36, "atoms_around_the_adatom_A": "Mo 0.00 0.00 0.00; Al 1.50 0.87 -1.80; Al -0.01 -1.74 -1.80; Al -1.51 0.86 -1.80; Cr -0.01 3.30 -1.98; Cr 2.86 -1.66 -1.99; Cr -2.88 -1.66 -1.99; Al -0.01 0.00 -4.12"}, "other site 2": {"energy_over_the_lowest_site_eV": 2.73, "place": "an fcc hollow (above no atom of the second layer)", "nearest_neighbours_A": "3 Al at 2.54", "height_over_the_clean_slab's_outermost_atom_A": 1.87, "most_displaced_atom_of_the_slab": "Al, by 0.07 Å", "adatom's_Bader_charge_e": -1.05, "adatom's_Hirshfeld_moment_muB_along_the_top_layer's": 3.05, "change_in_the_work_function_eV": -0.35, "atoms_around_the_adatom_A": "Mo 0.00 0.00 0.00; Al -1.48 -0.86 -1.87; Al 0.01 1.72 -1.87; Al 1.49 -0.86 -1.87; Cr -2.86 1.65 -2.08; Cr 0.00 -3.30 -2.08; Cr 2.87 1.65 -2.08"}, "rearranged structure": {"energy_over_the_lowest_site_eV": -0.408, "nearest_neighbours_A": "1 Al at 2.54, 1 Al at 2.59, 1 Al at 2.64, 1 Al at 2.65, 1 Al at 2.70, 1 Al at 2.72, 1 Al at 2.77, 1 Al at 2.78, 1 Cr at 2.79, 1 Cr at 3.21", "height_over_the_clean_slab's_outermost_atom_A": -0.29, "most_displaced_atom_of_the_slab": "Al, by 2.25 Å, with its neighbours 1 Cr at 2.46, 1 Mo at 2.54 Å", "adatom's_Bader_charge_e": -1.87, "adatom's_Hirshfeld_moment_muB_along_the_top_layer's": -0.18, "change_in_the_work_function_eV": -0.01, "atoms_around_the_adatom_A": "Mo 0.00 0.00 0.00; Al -0.87 1.43 1.91; Al 1.39 -0.74 -2.05; Al -1.47 -0.72 -2.07; Al -0.13 1.74 -1.99; Al -1.41 -2.28 0.33; Al 2.70 0.06 0.31; Al -2.75 0.15 0.24; Al 1.27 2.46 0.26; Cr 1.39 -2.42 0.06; Cr -1.63 2.76 -0.01; Al -0.07 -3.18 -2.02; Al 2.77 1.74 -2.03; Al -2.93 1.77 -2.04"}}, "in_the_other_searches": {"r²SCAN+rVV10": {"lowest site": {"nearest_neighbours_A": "1 Cr at 2.10", "size_of_the_adatom's_moment_muB": 0.93}}}, "clean_surface": {"work_function_eV": {"PBEsol": 4.18, "r²SCAN+rVV10": 4.22, "RPBE": 4.02}, "top_layer's_d_band_centre_from_the_Fermi_level_eV": {"PBEsol": {"Cr": 0.24}}, "largest_Hirshfeld_moment_of_an_atom_muB": {"PBEsol": 2.78, "r²SCAN+rVV10": 3.46, "RPBE": 3.16}}, "free_atom": {"moment_muB": {"PBEsol": 6.0, "r²SCAN+rVV10": 6.0, "RPBE": 6.0}}, "notes_on_the_results": {"doubts": ["The search met a structure in which the atom has gone beneath the surface, or displaced or reacted with its atoms, and which is 0.41 eV lower in PBEsol and 1.34 eV lower in r²SCAN+rVV10. So any barriers are those of a metastable adatom, and the barrier to that structure, which wasn't calculated, may be lower.", "At the lowest site one of the slab's atoms has moved by 0.9 Å, so the adatom is partly embedded or the surface has buckled under it.", "For the rearranged structure, the program warned in PBEsol that it couldn't confirm the electronic state as the lowest."]}, "run_times": ["r²SCAN+rVV10 relaxation of a bulk metal in the DFT code (1 atoms): 7 s on 8 vCPUs (AMD EPYC).", "r²SCAN+rVV10 relaxation of a clean slab (64 atoms): 192 s on 16 vCPUs (AMD EPYC).", "PBEsol relaxation of a bulk metal in the DFT code (1 atoms): 5 s on 8 vCPUs (AMD EPYC).", "PBEsol relaxation of a clean slab, 2 runs (64 atoms): 19 s each on one H100.", "search for sites and paths on the learned potential PET-OMat-S v1.0.0 (65 atoms): 101 s on 8 vCPUs (Intel Xeon).", "PBEsol single points that steer the search in the DFT code, 8 runs (65 atoms): 13 to 27 s each on one H100.", "search for sites and paths on the learned potential PET-OMat-S v1.0.0, corrected to the DFT points so far, 10 runs (65 atoms): 94 to 474 s each on 8 vCPUs (AMD EPYC, Intel Xeon).", "PBEsol points that settle a minimum, and its search for lower states, in the DFT code, 5 runs (65 atoms): 33 to 48 s each on one H100.", "PBEsol points that settle a saddle, and its search for lower states, in the DFT code, 5 runs (65 atoms): 43 to 84 s each on one H100.", "PBEsol single point of a clean slab, with the search for lower states, in the DFT code (64 atoms): 32 s on one H100.", "PBEsol states of a free atom in the DFT code (1 atoms): 10 s on 8 vCPUs (AMD EPYC).", "r²SCAN+rVV10 single point of a clean slab, with the search for lower states, in the DFT code (64 atoms): 27 s on one H100.", "r²SCAN+rVV10 states of a free atom in the DFT code (1 atoms): 32 s on 8 vCPUs (AMD EPYC).", "r²SCAN+rVV10 points that settle a minimum, and its search for lower states, in the DFT code, 4 runs (65 atoms): 32 to 87 s each on one H100.", "r²SCAN+rVV10 points that settle a saddle, and its search for lower states, in the DFT code, 7 runs (65 atoms): 41 to 166 s each on one H100.", "r²SCAN+rVV10 single points that steer the search in the DFT code, 4 runs (65 atoms): 17 to 29 s each on one H100.", "RPBE relaxation of a bulk metal in the DFT code (1 atoms): 6 s on 8 vCPUs (AMD EPYC).", "RPBE relaxation of a clean slab, 2 runs (64 atoms): 17 to 20 s each on one H100.", "RPBE single point of a clean slab, with the search for lower states, in the DFT code (64 atoms): 20 s on one H100.", "RPBE states of a free atom in the DFT code (1 atoms): 9 s on 8 vCPUs (AMD EPYC).", "RPBE points that settle a minimum, and its search for lower states, in the DFT code (65 atoms): 37 s on one H100.", "RPBE points that settle a saddle, and its search for lower states, in the DFT code, 3 runs (65 atoms): 38 to 73 s each on one H100."]}